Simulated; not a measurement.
{"formula": "Y6PtP2Se3", "space_group": "C2/m", "property": "plasma frequency and Fermi velocity", "method": {"name": "r²SCAN", "program": "The DFT code and BoltzTraP2 26.3.1", "known_error": "In our tests on 28 metals, its plasma frequencies missed the measured ones by 13% in the median and were mostly too high, most of all in the magnets Fe and FeSn, at 1.7 and 2.6 times the measured."}, "notes": ["BoltzTraP2 interpolated the bands from 1453 irreducible k-points. The sums over the Fermi surface are at 300 K, without spin–orbit coupling. The plasma frequency is Drude's, unscreened. All electrons are taken to have one mean free path λ, which isn't calculated. Correlations that make electrons heavier are left out."], "structure": {"cell": {"a": 17.864, "b": 4.022, "c": 8.199, "beta": 103.8}, "sites": [["Y", "4i", 0.165, 0, 0.0953], ["Y", "4i", 0.1715, 0, 0.5717], ["Y", "4i", 0.4957, 0, 0.7613], ["Pt", "2a", 0, 0, 0], ["P", "4i", 0.3323, 0, 0.6646], ["Se", "2c", 0, 0, 0.5], ["Se", "4i", 0.3316, 0, 0.1688]], "relaxed_in": "r²SCAN", "starting_structure": "a calculated one from the Alexandria database"}, "values": {"plasma_frequency_eV": 2.61, "rms_fermi_velocity_1e5_m_per_s": 3.73, "resistivity_times_mean_free_path_1e-16_ohm_m2": 29.3, "lowest_plasma_frequency_eV": 2.04, "highest_plasma_frequency_eV": 2.9, "resistivity_times_mean_free_path_along_best_axis_1e-16_ohm_m2": 25.6, "resistivity_times_mean_free_path_along_worst_axis_1e-16_ohm_m2": 39.8}, "ground_state": {"method": "r²SCAN", "program": "dft", "energy_above_hull_meV_per_atom": 37, "magnetic_order": "none"}, "notes_on_the_results": {"notes": ["The plasma frequency is 2.90 eV along b, 2.81 at 3° from c and 2.04 at 3° from the normal to the bc plane, with a root mean square of 2.61. On their own k-mesh, these sums have 0.45 states per eV and atom at the Fermi level.", "The resistivity times λ is 25.6 × 10⁻¹⁶ Ω m² along c, 26.2 along b and 39.8 normal to the bc plane, with a harmonic mean of 29.3."]}, "run_times": {"this_property": ["r²SCAN single point with band energies, 7 runs (12 atoms, 160 k-points): from 14 s (bands at 85 k-points) to 55 s (bands at 1,453 k-points) on 16 vCPUs (AMD EPYC), summing to 3.2 min.", "BoltzTraP2, band interpolation and Boltzmann transport, 4 runs (12 atoms, 4 bands): from 2 s (85 irreducible k-points) to 8 s (1,453 irreducible k-points) on 4 vCPUs (Intel Xeon), summing to 16 s.", "Together these used 52 vCPU-minutes."]}}